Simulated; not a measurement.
{"formula": "MgCuAl2", "space_group": "Cmcm", "property": "phonon spectrum", "method": {"name": "harmonic phonons by finite displacements in r²SCAN", "program": "The DFT code for the forces and phonopy 4.13 for the interpolation, with our own scripts for the force constants and sums", "known_error": "In our tests on crystals that r²SCAN makes metals without moments, the entropy at 298 K was typically 2% from the measured one and at worst 13% too low (13 crystals), the highest optical frequency at Γ, without any longitudinal shift, typically 4% and at worst 14% (14), and the zone's boundary wasn't tested."}, "notes": ["The force constants are from frozen waves at 14 distinct wavevectors, on a superlattice that is at least 14 Å across.", "The electrons are smeared by 0.15 eV, which weakens any anomaly that comes from the Fermi surface.", "The sums over the modes are given whether or not the crystal survives to each temperature, and leave out anharmonicity, thermal expansion and the electrons' part.", "The k-points can move a metal's low modes far: in our tests a denser mesh raised one by half in one metal, and made a large imaginary one real in another.", "An instability that the Fermi surface causes between the calculated wavevectors could be missed, as could a weak one to a uniform strain.", "The Debye temperature is that of a Debye spectrum with the same mean frequency, and can lie far from the usual one, which rests on the sound waves.", "The dispersion's lines are in the reciprocal axes of the conventional cell, and run from Γ up to the wave that doubles the primitive cell. A point with * is interpolated, which is least sure for the lowest branches, and can make a real mode imaginary.", "Wavevectors q are in the reciprocal axes of the conventional cell. After ≡ comes the shortest equivalent one."], "values": {"has_imaginary_modes": false, "highest_frequency_cm-1": 342, "optical_frequencies_at_gamma_cm-1": [129, 137, 144, 155, 175, 185, 191, 198, 209, 221, 239, 262, 266, 270, 277, 279, 291, 293, 311, 322, 331], "frequencies_at_zone_boundary_cm-1": {"q = (0, 0, 1/2)": [81, 81, 96, 96, 129, 129, 166, 166, 185, 185, 204, 204, 243, 243, 250, 250, 270, 270, 285, 285, 306, 306, 328, 328], "q = (1, 0, 0) ≡ (0, 1, 0)": [91, 96, 126, 126, 132, 142, 146, 167, 168, 189, 222, 230, 235, 240, 254, 254, 255, 264, 272, 273, 275, 298, 328, 333], "q = (1/2, 1/2, 0)": [95, 117, 129, 132, 150, 158, 164, 168, 172, 195, 197, 204, 228, 231, 243, 260, 263, 267, 279, 296, 297, 310, 338, 342], "q = (1, 0, 1/2) ≡ (0, 1, 1/2)": [118, 118, 118, 118, 130, 130, 156, 156, 171, 171, 231, 231, 244, 244, 249, 249, 256, 256, 272, 272, 285, 285, 336, 336], "q = (1/2, 1/2, 1/2)": [118, 118, 135, 135, 136, 136, 164, 164, 175, 175, 203, 203, 233, 233, 252, 252, 266, 266, 286, 286, 307, 307, 333, 333]}, "dispersion_cm-1": {"(ζ, 0, 0)": {"ζ = 0": [0, 0, 0, 129, 137, 144, 155, 175, 185, 191, 198, 209, 221, 239, 262, 266, 270, 277, 279, 291, 293, 311, 322, 331], "ζ = 1/4*": [71, 89, 118, 126, 130, 133, 157, 172, 179, 184, 194, 214, 230, 232, 252, 252, 268, 269, 285, 292, 308, 309, 328, 336], "ζ = 1/2": [100, 121, 122, 124, 154, 156, 164, 169, 169, 187, 198, 221, 230, 233, 233, 239, 264, 272, 292, 295, 301, 307, 335, 341], "ζ = 3/4*": [105, 123, 124, 126, 132, 145, 163, 171, 171, 180, 215, 218, 226, 239, 245, 246, 264, 272, 282, 286, 287, 292, 333, 340], "ζ = 1": [91, 96, 126, 126, 132, 142, 146, 167, 168, 189, 222, 230, 235, 240, 254, 254, 255, 264, 272, 273, 275, 298, 328, 333]}, "(0, ζ, 0)": {"ζ = 0": [0, 0, 0, 129, 137, 144, 155, 175, 185, 191, 198, 209, 221, 239, 262, 266, 270, 277, 279, 291, 293, 311, 322, 331], "ζ = 1/4*": [31, 33, 59, 130, 132, 144, 150, 173, 181, 192, 207, 207, 222, 239, 263, 266, 269, 273, 276, 289, 295, 308, 323, 332], "ζ = 1/2": [61, 62, 110, 124, 134, 141, 142, 171, 175, 193, 203, 220, 224, 241, 263, 263, 264, 267, 271, 284, 297, 297, 324, 334], "ζ = 3/4*": [83, 85, 123, 132, 136, 138, 141, 169, 169, 191, 210, 228, 233, 239, 256, 258, 259, 265, 271, 279, 282, 298, 326, 334], "ζ = 1": [91, 96, 126, 126, 132, 142, 146, 167, 168, 189, 222, 230, 235, 240, 254, 254, 255, 264, 272, 273, 275, 298, 328, 333]}, "(0, 0, ζ)": {"ζ = 0": [0, 0, 0, 129, 137, 144, 155, 175, 185, 191, 198, 209, 221, 239, 262, 266, 270, 277, 279, 291, 293, 311, 322, 331], "ζ = 1/8*": [22, 26, 35, 123, 141, 142, 155, 175, 184, 190, 199, 209, 225, 239, 259, 264, 272, 277, 277, 292, 293, 311, 323, 331], "ζ = 1/4*": [44, 51, 69, 114, 131, 151, 153, 173, 183, 189, 201, 207, 233, 240, 252, 260, 274, 275, 277, 291, 297, 310, 324, 330], "ζ = 3/8*": [63, 75, 91, 109, 115, 146, 159, 171, 184, 187, 203, 206, 242, 242, 246, 256, 271, 272, 281, 289, 302, 309, 326, 329], "ζ = 1/2": [81, 81, 96, 96, 129, 129, 166, 166, 185, 185, 204, 204, 243, 243, 250, 250, 270, 270, 285, 285, 306, 306, 328, 328]}}, "density_of_states": {"bin_width_cm-1": 20, "percent_of_modes": [0, 0, 0, 1, 3, 6, 9, 7, 11, 4, 7, 8, 10, 9, 11, 4, 8, 0]}, "mean_frequency_cm-1": 215, "mean_frequency_by_element_cm-1": {"Mg": 195, "Cu": 165, "Al": 250}, "debye_temperature_of_the_mean_frequency_K": 412, "widest_gap_cm-1": 10, "branch_groups": [{"branches": 22, "range_cm-1": [0, 312], "kinetic_energy_percent": {"Al": 47, "Cu": 27, "Mg": 27}}, {"branches": 2, "range_cm-1": [322, 342], "kinetic_energy_percent": {"Al": 87}}], "zero_point_energy_meV_per_atom": 40.0, "vibrational_free_energy_meV_per_atom": {"50 K": 40, "100 K": 38, "200 K": 25, "298 K": 1, "600 K": -112, "1000 K": -320}, "vibrational_entropy_J_per_K_mol_atoms": {"50 K": 1.4, "100 K": 6.8, "200 K": 18.3, "298 K": 26.9, "600 K": 43.5, "1000 K": 56.0}, "isochoric_heat_capacity_J_per_K_mol_atoms": {"50 K": 3.9, "100 K": 12.4, "200 K": 20.3, "298 K": 22.6, "600 K": 24.3, "1000 K": 24.7}, "isochoric_specific_heat_at_298_K_J_per_g_K": 0.639, "mean_on_site_force_constant_N_per_m": {"Mg": 61, "Cu": 116, "Al": 106}, "rms_displacement_along_one_axis_at_298_K_Å": {"Mg": 0.109, "Cu": 0.082, "Al": 0.085}, "rms_displacement_along_one_axis_at_0_K_Å": {"Mg": 0.063, "Cu": 0.043, "Al": 0.053}, "rms_displacement_by_axis_at_298_K_Å": {"Mg": {"a": 0.107, "b": 0.085, "c": 0.13}, "Cu": {"a": 0.076, "b": 0.086, "c": 0.082}, "Al": {"a": 0.087, "b": 0.089, "c": 0.079}}}, "structure": {"cell": {"a": 3.989, "b": 9.224, "c": 7.052}, "sites": [["Mg", "4c", 0, 0.0653, 0.25], ["Cu", "4c", 0, 0.7807, 0.25], ["Al", "8f", 0, 0.3548, 0.0554]], "relaxed_in": "r²SCAN", "starting_structure": "a measured one from the Crystallography Open Database"}, "ground_state": {"method": "r²SCAN", "program": "dft", "energy_above_hull_meV_per_atom": 0, "magnetic_order": "none"}, "notes_on_the_results": {"notes": ["The zone's boundary is listed only where a wave doubles the cell. The softest mode there has 54% of its kinetic energy on Cu, 31% on Al and 15% on Mg, and moves the atoms mostly along b. Cu moves furthest."]}, "run_times": {"this_property": ["r²SCAN single point, 75 runs: from 14 s (8 atoms, 768 k-points) to 85 s (32 atoms, 192 k-points) on 16 vCPUs (AMD EPYC), summing to 64 min.", "phonopy, phonon spectrum and thermal properties from given force constants (8 atoms): 2 s on 4 vCPUs (Intel Xeon).", "phonopy, phonon density of states from given force constants (8 atoms): 2 s on 4 vCPUs (Intel Xeon).", "phonopy, phonon dispersion from given force constants (8 atoms): 2 s on 4 vCPUs (Intel Xeon).", "Together these used 17 vCPU-hours."]}}